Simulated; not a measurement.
{"formula": "Mn3InI8", "space_group": "R-3m", "property": "magnetic ordering temperature, exchange couplings and magnons", "method": {"name": "r²SCAN linear response, with a classical Monte Carlo", "program": "The DFT code and UppASD 6.0.2"}, "notes": ["These values belong to the calculated collinear order, which may well not be the real one, and another order would have others.", "The spins are turned slightly, with all the electrons free to relax, and the energy is mapped on E = −Σ J e·e over pairs of unit vectors, so a positive J favours parallel spins.", "The response leaves out the U with which the crystal was relaxed.", "The model leaves out anisotropy, which can hold a collinear order against a small gain.", "The Curie–Weiss temperature is much rougher than an ordering temperature, and can have the wrong sign where couplings compete.", "A coupling's neighbours are the number of such pairs that an atom of its first site has, on average.", "An element's sites are numbered as they come in the structure.", "The values leave out spin–orbit coupling.", "The remaining notes are on the crystal's structure and ground state.", "r²SCAN+U+rVV10 can choose the wrong magnetic order, or give one to a crystal that really has none."], "caution": "Some of these results are doubtful; see the notes after them.", "values": {"curie_temperature_K": null, "mean_field_temperature_K": null, "curie_weiss_temperature_K": -0.87, "model_keeps_the_order": false, "magnon_bandwidth_meV": null, "mean_spins_with_what_they_induce_μB": {"Mn": 4.85}, "chief_couplings": [{"pair": "Mn–Mn", "distance_Å": 4.21, "neighbours": 4, "J_meV": -0.19}, {"pair": "Mn–Mn", "distance_Å": 7.28, "neighbours": 4, "J_meV": 0.16}, {"pair": "Mn–Mn", "distance_Å": 7.3, "neighbours": 4, "J_meV": 1.33}, {"pair": "Mn–Mn", "distance_Å": 8.41, "neighbours": 4, "J_meV": -0.26}, {"pair": "Mn–Mn", "distance_Å": 8.41, "neighbours": 2, "J_meV": -0.1}, {"pair": "Mn–Mn", "distance_Å": 8.42, "neighbours": 2, "J_meV": 1.08}, {"pair": "Mn–Mn", "distance_Å": 8.42, "neighbours": 4, "J_meV": -0.86}, {"pair": "Mn–Mn", "distance_Å": 11.14, "neighbours": 8, "J_meV": -0.26}, {"pair": "Mn–Mn", "distance_Å": 11.14, "neighbours": 8, "J_meV": -0.03}, {"pair": "Mn–Mn", "distance_Å": 16.85, "neighbours": 0.667, "J_meV": -0.17}, {"pair": "Mn–Mn", "distance_Å": 16.85, "neighbours": 1.33, "J_meV": -0.06}]}, "structure": {"cell": {"a": 8.425, "c": 20.573}, "sites": [["Mn", "9d", 0.5, 0, 0.5], ["In", "3b", 0, 0, 0.5], ["I", "6c", 0, 0, 0.2474], ["I", "18h", 0.1589, 0.8411, 0.0841]], "relaxed_in": "r²SCAN+U+rVV10 (U = 1.7 eV on Mn)", "starting_structure": "a calculated one from the Alexandria database"}, "ground_state": {"method": "r²SCAN+U+rVV10", "program": "dft", "energy_above_hull_meV_per_atom": 34, "magnetic_order": "ferromagnetic", "kind_of_order_is_decided_in_this_method": false}, "notes_on_the_results": {"notes": ["An oxide or a halide without a gap is often a false metal, whose couplings can be far from the real crystal's.", "In this calculation it is a metal. The moments on In (0.12 μB) and I1 (0.18 μB) count as induced, and not as spins. Induced moments are by Hirshfeld's partitioning.", "All of one atom's couplings add up to: Mn −0.23 meV. The model fades them out between 12 and 24 Å, and each sum is of the faded ones, though the chief couplings are given whole. Couplings that aren't listed change these sums markedly.", "Cooled in UppASD, the model ends in a spiral or canted state, 4.2 meV per spin below this order. In that state the Mn–Mn pairs at 8.42 Å that are parallel in this order have a mean cosine of −0.50, and the Mn–Mn pairs at 11.14 Å that are parallel in this order have a mean cosine of −0.27.", "In a classical Monte Carlo (UppASD) the cooled state orders at 15 K, against 31 K in mean field. Since that state isn't the collinear order that was calculated, neither of its temperatures is given as a value. Couplings from small turns may not hold so far from the calculated order, so they suggest only that turning some spins would lower it. In one direction its order has next to no stiffness, since its layers or chains are hardly coupled or since couplings cancel, and a lone layer or chain of such spins never quite orders. So the Monte Carlo's figure is only an estimate: the temperature at which the order spreads across the finite sample that was simulated, or across one of its layers. Whether and where the real crystal orders would depend on its anisotropy and on quantum fluctuations, which are left out.", "The response is on a k-mesh of 216 points, with a smearing of 0.1 eV.", "A metal's distant couplings converge slowly. In our test on 142 metals of up to 16 atoms, by the force theorem, a k-mesh 1.5 times as fine, with the couplings faded out by 36 Å, changed the mean-field temperature by a median 1%. It changed those stiffnesses and magnon speeds that we would give as values by a median 3%, and one in ten by over 14%, and it reversed the order's stability against small turns in 9 of the metals.", "The remaining notes are on the crystal's structure and ground state.", "The crystal's relaxation began in space group C2/m with 12 atoms in the primitive cell, and ended within 0.03 Å of the higher symmetry of space group R-3m.", "The magnetic order is undecided, since the lowest states are too close to rank with confidence.", "The ground state's Fermi level lies about 1.2 eV above a gap of about 0.5 eV, with 1 electron between them for every 12 atoms, and about 0.4 eV below a gap of about 1.0 eV, with 1 hole between them for every 12 atoms.", "The crystal comes out as a metal with its U, which suits insulators: a U favours moments, and an order of charges or orbitals that would open a gap can be missed."]}, "run_times": {"this_property": ["r²SCAN single point (12 atoms, 48 k-points, spin-polarised, light settings): 2.4 min on 4 vCPUs (Intel Xeon).", "r²SCAN single point with exchange couplings (12 atoms, 6×6×6 k-mesh, spin-polarised): 28 min on 16 vCPUs (Intel Xeon).", "UppASD, classical Heisenberg Monte Carlo temperature scan with the model's ground state (3 spins and 612 couplings per cell, supercells of some thousands of spins): 53 min on 2 vCPUs (AMD EPYC).", "Together these used 9.3 vCPU-hours."]}}